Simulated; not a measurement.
{"formula": "Ti8Zn2C3N3", "space_group": "P-3m1", "property": "relaxed structure and formation energy", "method": {"name": "r²SCAN", "program": "dft", "known_error": "On alloys and other crystals with few anions or none in our tests, it missed measured formation enthalpies by 0.05 eV per atom and volumes by 1.5% on average. Its competing phases and elements may have used any of our builds. Put on one zero, their energies agreed within 0.13 meV per atom in nine of ten, but about one magnetic run in fifty ended in another state."}, "notes": ["A learned potential took the relaxation's first steps, and DFT finished it. No distortion of lower symmetry was looked for, except any that an order of spins or orbitals brings, so the crystal may be unstable against one.", "The hull is built from a list of measured and predicted phases of these elements, in the same method. Most of those were relaxed by a learned potential and then loosely by DFT, which in a few left the potential's cell as it was.", "In our tests the cohesive energies of 22 transition metals missed by 0.4 eV per atom on average, and a compound carries its elements' errors in proportion.", "The states at the Fermi level are averaged over about 0.1 eV.", "A label such as Ti1 counts that element's sites, in the structure's order.", "Our list of phases has no other structure of this formula, so none was compared."], "values": {"formation_energy_eV_per_atom": -1.183, "energy_above_hull_meV_per_atom": 62, "cohesive_energy_eV_per_atom": 6.03, "band_gap_eV": 0.0, "states_at_fermi_level_per_eV_per_atom": 0.37, "unenhanced_sommerfeld_coefficient_mJ_per_K2_per_mol_of_atoms": 0.87, "density_g_per_cm3": 5.3, "volume_Å3_per_atom": 11.58, "magnetic_order": "none", "dimensions_of_bonding": 3, "is_polar": false, "nearest_neighbours_Å": {"Ti–C": 2.05, "Ti–N": 2.07, "Ti–Zn": 2.81}, "neighbours": {"Ti1": "3 C at 2.05 Å, 3 Zn at 2.85 Å and 9 Ti (3 at 2.99 and 6 at 3.03 Å)", "Ti2": "3 N at 2.07 Å, 3 Zn at 2.81 Å and 9 Ti (3 at 2.90 and 6 at 3.03 Å)", "Ti3": "6 C (3 at 2.13 and 3 at 2.21 Å) and 12 Ti (6 at 2.99 and 6 at 3.03 Å) [TiC₆ octahedron]", "Ti4": "6 N (3 at 2.13 and 3 at 2.14 Å) and 12 Ti (3 at 2.90 and 9 at 3.03 Å) [TiN₆ octahedron]", "Zn": "6 Ti (3 at 2.81 and 3 at 2.85 Å) and 6 Zn at 3.03 Å [anticuboctahedron]", "C1 and C2": "6 Ti at 2.05 to 2.21 Å", "N1": "6 Ti at 2.14 Å", "N2": "6 Ti (3 at 2.07 and 3 at 2.13 Å)"}, "lowest_mixture_of_other_formulas": [{"formula": "Ti6C3N2", "space_group": "C2/m", "share_of_atoms": 0.688, "formation_energy_eV_per_atom": -1.376, "structure_is_by_analogy": true}, {"formula": "Ti3Zn3N", "space_group": "Fd-3m", "share_of_atoms": 0.168, "formation_energy_eV_per_atom": -0.807, "structure_is_from": "the Materials Project"}, {"formula": "Ti6N5", "space_group": "C2/m", "share_of_atoms": 0.085, "formation_energy_eV_per_atom": -1.854, "structure_is_from": "Alexandria"}, {"formula": "Ti5Zn39", "space_group": "C2/m", "share_of_atoms": 0.06, "formation_energy_eV_per_atom": -0.119, "structure_is_by_analogy": true}], "energy_above_that_mixture_meV_per_atom": 62}, "structure": {"cell": {"a": 3.035, "c": 23.234}, "sites": [["Ti", "2c", 0, 0, 0.1564], ["Ti", "2c", 0, 0, 0.3475], ["Ti", "2d", "1/3", "2/3", 0.0521], ["Ti", "2d", "1/3", "2/3", 0.4468], ["Zn", "2d", "1/3", "2/3", 0.253], ["C", "1a", 0, 0, 0], ["C", "2d", "1/3", "2/3", 0.8896], ["N", "1b", 0, 0, 0.5], ["N", "2d", "1/3", "2/3", 0.6052]], "relaxed_in": "r²SCAN", "before_relaxation": {"source": "a calculated one from the Open Quantum Materials Database", "space_group": "P-3m1", "cell": {"a": 3.039, "c": 23.287}, "sites": [["Ti", "2c", 0, 0, 0.1562], ["Ti", "2c", 0, 0, 0.3471], ["Ti", "2d", "1/3", "2/3", 0.0521], ["Ti", "2d", "1/3", "2/3", 0.4468], ["Zn", "2d", "1/3", "2/3", 0.2526], ["C", "1a", 0, 0, 0], ["C", "2d", "1/3", "2/3", 0.8901], ["N", "1b", 0, 0, 0.5], ["N", "2d", "1/3", "2/3", 0.6057]]}}, "notes_on_the_results": {"notes": ["Through its 0 to 6 C and 0 to 6 N, each Ti shares edges with 3 to 12 Ti, and corners with 6 to 9 Ti (Ti–C/N–Ti 94 to 180°). That count leaves out Zn.", "The formation energy is relative to ω-Ti (lower in r²SCAN than its usual form), hcp Zn, graphite and N₂ molecules.", "No lower state came from starting with parallel or opposed spins. The first, coarse run had moments, which died in the relaxation."]}, "run_times": {"relaxation_and_ground_state": ["The learned potential PET-MAD, first guess at the structure, which DFT may not use (16 atoms): 13 s on 4 vCPUs (Intel Xeon).", "r²SCAN single point, 3 runs (16 atoms): from 13 s (288 k-points, light settings) to 16 s (225 k-points, light settings) on 4 vCPUs (Intel Xeon), summing to 45 s.", "r²SCAN single point, 9 runs: from 14 s (16 atoms, 576 k-points) to 63 s (32 atoms, 144 k-points, spin-polarised, light settings) on 16 vCPUs (Intel Xeon), summing to 5.0 min.", "r²SCAN relaxation, 2 runs (16 atoms, 288 k-points, spin-polarised, 6 steps): 33 to 42 s each on 16 vCPUs (Intel Xeon).", "r²SCAN single point with band energies (16 atoms, 338 k-points, bands at 167 k-points): 21 s on 16 vCPUs (Intel Xeon).", "Together these used 1.8 vCPU-hours."]}}